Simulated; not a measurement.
{"formula": "LaYNi2", "space_group": "Amm2", "property": "orbital make-up of the electronic states", "method": {"name": "r²SCAN, with Löwdin's projections of the states", "program": "our DFT code", "known_error": "In our tests on 61 crystals, our DFT code and VASP agreed within 0.05 eV on a centre and 1 point on a share nine times in ten, but another choice of orbitals often changes a share by 10 to 60% of itself, and typically moves a centre by 0.1 eV, or by 0.3 for an early metal's d and 0.7 for a metal's p."}, "notes": ["Our DFT code projects the states on free atoms' orbitals, made orthogonal by Löwdin's method, and our own script averages over energy, so counts and shares are approximate.", "A shell's centre is the mean energy of the middle 80% of its filled states, over all its element's atoms, and its marks are the means around their 10% and 90% points. Its count includes its share of the bonds, so a formally empty shell has one too.", "Energies are from the Fermi level, and states are counted down to −12 eV, or −17 for La 5d and Y 4d. A shell may have gaps between its marks, so its centre is a mean and needn't be a level. Weight in a distant band can pull a mark far out, and the centre too.", "Densities of states are of both spins, and are converged to about 5%, except beside narrow peaks and in dips. Those at the Fermi level are averaged over about 0.1 eV, so beside a steep edge they take in its tail.", "The rest of the states lies in shells that aren't named, such as most elements' outer s, or in no orbital, as between the atoms. Most metals' empty p shells aren't projected on, so their neighbours' counts and shares take in part of that weight.", "The d shells of La and Y are wide enough to take in part of the neighbours' states, so their weight in the filled states and at the Fermi level can be too high.", "The f shell of La is empty in the free atom, so its count is mixed in from other states, and its weight in the filled states and at the Fermi level depends much on the projection."], "structure": {"cell": {"a": 4.357, "b": 3.765, "c": 10.365}, "sites": [["La", "2a", 0, 0, 0], ["Y", "2b", 0.5, 0, 0.2734], ["Ni", "2a", 0, 0, 0.7124], ["Ni", "2b", 0.5, 0, 0.569]], "relaxed_in": "r²SCAN", "starting_structure": "a calculated one from the Alexandria database"}, "values": {"filled_shells": {"La 5d": {"electrons_per_atom": 2.5, "centre_eV": -2.07, "lower_mark_eV": -3.7, "upper_mark_eV": -0.3}, "La 4f": {"electrons_per_atom": 0.2, "centre_eV": -1.52, "lower_mark_eV": -2.7, "upper_mark_eV": -0.3}, "Y 4d": {"electrons_per_atom": 2.0, "centre_eV": -1.92, "lower_mark_eV": -3.7, "upper_mark_eV": -0.3}, "Ni 3d": {"electrons_per_atom": 8.9, "centre_eV": -1.79, "lower_mark_eV": -2.6, "upper_mark_eV": -1.1}}, "states_at_the_fermi_level_per_eV_per_atom": 0.69, "mean_states_per_eV_per_atom_in_ranges_from_the_fermi_level": {"−1.5 to 0 eV": 1.47, "−0.3 to 0 eV": 0.74, "0 to 0.3 eV": 0.76, "0 to 1.5 eV": 0.92}, "shares_at_the_fermi_level_percent": {"Y 4d": 28, "La 5d": 27, "Ni 3d": 21, "La 4f": 3, "the rest": 21}, "states_at_the_fermi_level_per_eV_per_atom_of_its_element": {"La 5d": 0.74, "La 4f": 0.088, "Y 4d": 0.77, "Ni 3d": 0.28}}, "ground_state": {"method": "r²SCAN", "program": "our DFT code", "energy_above_hull_meV_per_atom": 16, "magnetic_order": "none"}, "notes_on_the_results": {"notes": ["Within 1.5 eV of the Fermi level the density of states, per eV and atom and averaged over about 0.1 eV, is highest (3.69) at −1.30 eV. It stays above half of that from −2.58 to −1.02 eV, which reaches beyond those 1.5 eV. Within 1.5 eV of the Fermi level it is lowest (0.31) at −0.75 eV."]}, "run_times": {"this_property": ["Our DFT code, r²SCAN single point with density of states (4 atoms, 800 k-points, 5,415-point k-mesh for the density of states): 26 s on 16 vCPUs (AMD EPYC)."]}}